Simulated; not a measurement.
{"material": "amorphous SiO₂/largely crystalline HfO₂ with an oxide layer of 50% Be and 50% Y", "family": "dipole layers between amorphous silica and largely crystalline hafnia", "design": {"dopant": "Be", "codopant": "Y", "share": 50}, "added_cations_1e14_per_cm2": {"Be": 3.63, "Y": 3.63}, "method": "Learned potentials made this structure. NEP89 quenched the two films, and PET-MAD relaxed them, and then, with every mass set to 25 u, melted the middle of the stack at 5000 K, held it at 3200 K for 4.5 ps, cooled it to 1400 K in 9 ps and then to 100 K, and relaxed it. r²SCAN at 500 eV (PAW, Γ point, dipole correction) then relaxed it for up to 12 steps, towards 0.12 eV/Å. Atoms tagged 0 stayed where the potentials put them, and those tagged 2 moved as one body. The undoped stacks' and crystalline oxides' values were calculated beforehand in the DFT code, with the same PAW files. A threshold shift is the vacuum step of a blank, which is the same stack with a layer of HfO₂, less this stack's.", "check_against_measurements": "This method missed its check: for six elements, differences between mean shifts were 0.32 V off, where 0.25 was allowed and predicting no change gives 0.44. That supports a large change's direction, and not its size. The other quantities are unchecked. No measured shift was compared for Be. Measured with Y alone, in other stacks: −0.14 V for 0.1 nm of its oxide, and −0.22 V for 0.7 nm (Zheng et al., IEEE Transactions on Electron Devices, 2022).", "limits": "There is no silicon channel, gate metal or fixed charge, and the layer was put at the interface by hand. The potentials have no explicit long-range electrostatics. PET-MAD's energies favour large dipoles more than r²SCAN's do, so it probably exaggerates differences between layers. The slab's free faces can set its gap. The melt's height is fixed by an assumed volume for each oxide, which the added thickness mostly repeats.", "note": "This is one small glass. Its step scatters from glass to glass by 0.6 to 1.2 V, depending on the layer, so only the mean of many is a prediction. A state's shares are as the DFT code divides it among the atoms, and another division would give other shares.", "zero_of_the_shifts": "The blank only adds HfO₂ to HfO₂, which should shift nothing, yet its vacuum step lies 0.26 ± 0.05 V from that of the stack with no layer, for an unknown cause. So the zero of these shifts is unsure by about that much, and those from the blank were mostly more negative than the measured ones. This layer's mean shift is negative from the blank and positive from the stack with no layer, so the calculation doesn't show which way it moves a threshold.", "threshold_shift_of_all_cells_V": {"mean": -0.148, "standard_error": 0.07, "cells": 128, "mean_from_the_stack_with_no_layer": 0.117}, "r2SCAN": {"vacuum_step_hafnia_less_silica_eV": -0.332, "slab_gap_eV": 3.737, "highest_filled_state_shares": {"Si": 0.0, "O": 0.96, "Hf": 0.04, "Be": 0.0, "Y": 0.0}, "lowest_empty_state_shares": {"Si": 0.03, "O": 0.44, "Hf": 0.48, "Be": 0.01, "Y": 0.04}, "threshold_shift_V": -1.585, "largest_force_left_eV_per_angstrom": 0.089, "dopants": {"Be": {"effective_coordination_number": 3.19, "oxygen_bond_angstrom": 1.572, "share_of_its_oxygens_on_Si": 0.38, "share_of_its_oxygens_on_Hf": 0.69}, "Y": {"effective_coordination_number": 5.51, "oxygen_bond_angstrom": 2.303, "share_of_its_oxygens_on_Si": 0.59, "share_of_its_oxygens_on_Hf": 0.5}}, "Si_O_Si_bridges": 41, "oxygens_on_one_Si": 14, "O_O_bonds": 0}, "structure_from_the_learned_potentials": {"cell_angstrom": [10.5, 10.5, 28.0], "elements": "Si Si O O Si O Si O O O O O Si O O O Si O O O O Si O O Si O O O O O Si O O O O O O Si O O Si O O O Si O O O O O O Si O Si O O O Si O Si Si O Si Si Si Si Si O Si O Si O O O O Hf O Hf O O Hf O O Hf Hf Hf O Hf Hf O Hf O O O O O O O O Hf Hf O O O Hf Hf O Hf O O O O O Hf O O Hf Hf O O O Hf O O O O O Hf O O O Hf Hf O O O O Hf Hf Hf O O O O O O Be Be O Be O O Be Y Y Y O O O O O Y", "tags": "111011001010100101001111001110011000111011100111001000000111101000000110222122221111121121111222212122212212221121122211112111211122212211212121111111111111111111", "positions_angstrom": [[0.76, 6.307, 13.867], [0.275, 3.915, 11.913], [0.392, 5.554, 12.367], [8.092, 8.083, 7.609], [0.145, 2.532, 9.002], [1.607, 3.254, 12.555], [3.524, 4.917, 7.635], [3.116, 3.634, 6.69], [1.683, 9.544, 9.904], [4.098, 6.416, 5.143], [4.237, 3.184, 11.219], [0.769, 2.7, 5.714], [0.673, 10.462, 10.799], [2.774, 8.664, 6.113], [2.64, 6.227, 7.276], [7.684, 1.604, 9.549], [5.498, 5.743, 5.775], [0.155, 3.614, 10.287], [1.29, 6.825, 5.187], [4.812, 10.078, 5.707], [4.066, 8.385, 10.238], [4.504, 4.539, 10.303], [1.604, 7.689, 13.859], [1.952, 10.189, 14.971], [6.309, 0.128, 5.901], [5.06, 5.32, 7.282], [6.32, 6.988, 10.15], [4.308, 5.83, 11.332], [3.351, 4.599, 9.197], [6.863, 2.955, 7.344], [2.055, 2.389, 6.67], [5.142, 1.984, 9.081], [1.479, 0.543, 12.065], [10.346, 6.828, 7.528], [1.585, 2.335, 8.228], [8.13, 5.674, 8.622], [6.818, 1.29, 14.631], [7.508, 0.809, 10.975], [5.996, 1.188, 11.485], [6.619, 6.899, 5.719], [6.381, 10.285, 15.052], [10.474, 1.076, 9.796], [10.103, 9.445, 11.566], [3.594, 10.123, 8.142], [2.75, 7.057, 5.882], [7.938, 5.143, 11.215], [5.972, 4.476, 9.696], [7.636, 9.709, 10.636], [6.418, 1.572, 5.142], [9.166, 7.465, 5.287], [8.523, 1.195, 12.089], [3.431, 10.082, 6.536], [10.021, 4.987, 5.777], [7.791, 7.989, 6.002], [2.642, 0.963, 6.172], [6.151, 4.342, 5.168], [6.517, 0.387, 7.486], [5.059, 7.404, 11.097], [9.813, 6.801, 14.398], [3.284, 9.719, 9.689], [4.744, 1.693, 10.621], [9.66, 3.036, 7.697], [7.151, 5.574, 9.92], [9.029, 7.041, 8.448], [10.364, 6.546, 5.917], [6.956, 3.012, 5.711], [6.589, 1.735, 8.372], [8.534, 3.008, 5.315], [9.867, 3.431, 6.122], [9.546, 3.433, 12.884], [8.747, 8.622, 11.09], [7.341, 9.453, 5.449], [6.016, 7.415, 22.852], [8.408, 9.164, 20.845], [3.208, 0.414, 22.8], [1.638, 1.486, 13.781], [5.687, 2.165, 21.041], [9.825, 0.411, 21.33], [6.015, 0.415, 22.852], [3.158, 9.166, 20.843], [7.602, 7.747, 16.161], [3.446, 9.152, 17.216], [9.323, 0.551, 19.143], [0.795, 4.0, 16.324], [8.321, 4.121, 17.493], [7.159, 9.164, 22.43], [9.933, 7.504, 19.208], [5.384, 2.283, 18.38], [4.574, 7.415, 21.325], [4.036, 5.396, 16.814], [9.396, 9.219, 18.375], [7.412, 2.486, 18.461], [5.09, 0.355, 19.076], [5.687, 5.664, 21.04], [3.158, 2.166, 20.843], [0.766, 0.411, 22.856], [3.158, 5.668, 20.843], [4.82, 10.19, 14.62], [8.456, 3.916, 22.804], [5.567, 5.521, 15.618], [1.911, 5.662, 22.43], [6.015, 3.916, 22.854], [0.436, 9.163, 21.042], [6.003, 3.455, 16.641], [7.161, 5.664, 22.43], [1.911, 2.162, 22.43], [5.506, 4.037, 14.162], [7.16, 2.164, 22.431], [0.766, 3.913, 22.858], [3.206, 3.914, 22.798], [4.681, 7.358, 19.097], [1.103, 9.755, 17.907], [8.408, 2.166, 20.846], [3.558, 5.691, 18.629], [10.04, 5.549, 17.033], [3.208, 7.415, 22.801], [9.823, 7.412, 21.33], [4.575, 3.916, 21.326], [1.782, 4.473, 18.055], [9.615, 4.093, 19.128], [4.568, 3.909, 19.175], [0.356, 5.769, 18.785], [0.436, 5.663, 21.044], [4.098, 1.612, 16.88], [1.988, 7.074, 18.43], [9.375, 8.881, 16.347], [0.435, 2.163, 21.045], [2.361, 0.439, 16.78], [1.474, 2.117, 15.992], [6.989, 6.621, 14.358], [0.767, 7.412, 22.855], [1.912, 9.161, 22.429], [9.824, 3.912, 21.331], [8.244, 7.778, 12.369], [8.457, 7.415, 22.805], [8.457, 0.413, 22.803], [7.481, 8.412, 18.148], [5.452, 9.03, 18.142], [4.575, 0.416, 21.327], [5.196, 2.285, 15.15], [5.686, 9.165, 21.04], [10.186, 0.983, 14.067], [8.408, 5.667, 20.845], [4.114, 6.256, 14.338], [5.48, 8.004, 12.515], [9.301, 7.669, 9.902], [8.406, 1.758, 19.357], [9.251, 1.865, 13.18], [7.371, 5.78, 16.781], [2.166, 8.576, 18.086], [5.556, 7.732, 16.292], [7.348, 9.102, 14.425], [6.882, 7.931, 13.291], [3.504, 4.473, 13.279], [10.279, 9.222, 14.299], [3.707, 8.32, 14.862], [3.669, 0.516, 10.6], [6.459, 10.173, 16.671], [1.462, 5.078, 14.717], [3.464, 2.371, 14.118], [9.424, 3.271, 16.173], [8.437, 5.512, 13.163]]}, "structure_after_r2SCAN": {"cell_angstrom": [10.5, 10.5, 28.0], "elements": "Si Si O O Si O Si O O O O O Si O O O Si O O O O Si O O Si O O O O O Si O O O O O O Si O O Si O O O Si O O O O O O Si O Si O O O Si O Si Si O Si Si Si Si Si O Si O Si O O O O Hf O Hf O O Hf O O Hf Hf Hf O Hf Hf O Hf O O O O O O O O Hf Hf O O O Hf Hf O Hf O O O O O Hf O O Hf Hf O O O Hf O O O O O Hf O O O Hf Hf O O O O Hf Hf Hf O O O O O O Be Be O Be O O Be Y Y Y O O O O O Y", "tags": "111011001010100101001111001110011000111011100111001000000111101000000110222122221111121121111222212122212212221121122211112111211122212211212121111111111111111111", "positions_angstrom": [[0.808, 6.446, 13.663], [0.293, 3.997, 11.817], [0.427, 5.643, 12.196], [8.092, 8.083, 7.609], [0.14, 2.542, 8.981], [1.632, 3.335, 12.428], [3.524, 4.917, 7.635], [3.116, 3.634, 6.69], [1.663, 9.564, 9.86], [4.098, 6.416, 5.143], [4.244, 3.162, 11.178], [0.769, 2.7, 5.714], [0.671, 10.494, 10.759], [2.774, 8.664, 6.113], [2.64, 6.227, 7.276], [7.704, 1.663, 9.522], [5.498, 5.743, 5.775], [0.148, 3.658, 10.21], [1.29, 6.825, 5.187], [4.812, 10.078, 5.707], [4.004, 8.332, 10.164], [4.507, 4.507, 10.268], [1.683, 7.803, 13.64], [2.042, 10.312, 14.802], [6.309, 0.128, 5.901], [5.06, 5.32, 7.282], [6.295, 6.982, 10.066], [4.321, 5.826, 11.265], [3.334, 4.584, 9.186], [6.863, 2.955, 7.344], [2.055, 2.389, 6.67], [5.135, 1.952, 9.066], [1.492, 0.576, 12.0], [10.346, 6.828, 7.528], [1.585, 2.335, 8.228], [8.13, 5.674, 8.622], [6.949, 1.443, 14.419], [7.55, 0.862, 10.943], [6.032, 1.197, 11.457], [6.619, 6.899, 5.719], [6.483, 10.438, 14.819], [10.454, 1.091, 9.764], [10.11, 9.475, 11.546], [3.594, 10.123, 8.142], [2.75, 7.057, 5.882], [7.893, 5.116, 11.182], [5.962, 4.454, 9.639], [7.684, 9.774, 10.555], [6.418, 1.572, 5.142], [9.166, 7.465, 5.287], [8.58, 1.263, 12.029], [3.431, 10.082, 6.536], [10.021, 4.987, 5.777], [7.791, 7.989, 6.002], [2.642, 0.963, 6.172], [6.151, 4.342, 5.168], [6.517, 0.387, 7.486], [5.041, 7.402, 11.018], [9.871, 6.954, 14.192], [3.267, 9.705, 9.674], [4.755, 1.668, 10.612], [9.66, 3.036, 7.697], [7.123, 5.563, 9.889], [9.029, 7.041, 8.448], [10.364, 6.546, 5.917], [6.956, 3.012, 5.711], [6.589, 1.735, 8.372], [8.534, 3.008, 5.315], [9.867, 3.431, 6.122], [9.584, 3.525, 12.809], [8.765, 8.665, 11.017], [7.341, 9.453, 5.449], [6.093, 7.572, 22.566], [8.486, 9.321, 20.559], [3.286, 0.571, 22.514], [1.691, 1.611, 13.67], [5.764, 2.322, 20.755], [9.902, 0.568, 21.044], [6.093, 0.572, 22.566], [3.236, 9.323, 20.557], [7.656, 7.882, 15.955], [3.509, 9.302, 17.003], [9.42, 0.727, 18.864], [0.817, 4.12, 16.119], [8.334, 4.233, 17.234], [7.237, 9.321, 22.144], [9.981, 7.661, 18.929], [5.453, 2.427, 18.164], [4.651, 7.572, 21.039], [4.057, 5.491, 16.568], [9.44, 9.383, 18.14], [7.476, 2.594, 18.21], [5.127, 0.503, 18.834], [5.764, 5.821, 20.754], [3.235, 2.323, 20.557], [0.844, 0.568, 22.57], [3.235, 5.825, 20.557], [4.922, 10.385, 14.377], [8.534, 4.073, 22.518], [5.609, 5.646, 15.423], [1.989, 5.819, 22.144], [6.093, 4.073, 22.568], [0.514, 9.32, 20.756], [6.106, 3.592, 16.419], [7.238, 5.821, 22.144], [1.988, 2.319, 22.144], [5.538, 4.16, 13.972], [7.238, 2.321, 22.145], [0.843, 4.07, 22.572], [3.284, 4.071, 22.512], [4.733, 7.493, 18.825], [1.158, 9.882, 17.69], [8.485, 2.323, 20.56], [3.591, 5.836, 18.377], [10.077, 5.687, 16.761], [3.285, 7.572, 22.515], [9.901, 7.569, 21.044], [4.652, 4.073, 21.04], [1.812, 4.621, 17.824], [9.664, 4.211, 18.835], [4.644, 4.074, 18.907], [0.384, 5.932, 18.508], [0.513, 5.82, 20.758], [4.168, 1.77, 16.668], [2.03, 7.22, 18.163], [9.42, 9.017, 16.127], [0.513, 2.32, 20.759], [2.43, 0.568, 16.617], [1.53, 2.243, 15.804], [7.005, 6.732, 14.183], [0.845, 7.569, 22.569], [1.99, 9.318, 22.143], [9.901, 4.069, 21.045], [8.197, 7.77, 12.206], [8.534, 7.572, 22.519], [8.534, 0.57, 22.517], [7.525, 8.558, 17.913], [5.506, 9.172, 17.914], [4.653, 0.573, 21.041], [5.281, 2.397, 14.948], [5.763, 9.322, 20.754], [10.242, 1.102, 13.981], [8.485, 5.824, 20.559], [4.151, 6.389, 14.152], [5.463, 8.084, 12.397], [9.361, 7.722, 9.851], [8.513, 1.928, 19.084], [9.262, 1.968, 13.143], [7.421, 5.92, 16.564], [2.229, 8.718, 17.86], [5.598, 7.883, 16.068], [7.394, 9.214, 14.204], [6.898, 8.003, 13.138], [3.501, 4.588, 13.189], [10.396, 9.363, 14.14], [3.812, 8.48, 14.598], [3.709, 0.461, 10.614], [6.508, 10.33, 16.439], [1.49, 5.211, 14.526], [3.519, 2.48, 13.969], [9.446, 3.413, 15.894], [8.466, 5.578, 13.09]]}, "run_times": ["melt and quench of 2 cells with the learned potential PET-MAD, 64 runs (162 atoms): 2,547 to 5,842 s each on 4 vCPUs (AMD EPYC, Intel Xeon).", "r²SCAN relaxation, 128 runs (162 atoms): 96 to 943 s each on 16 vCPUs (AMD EPYC, Intel Xeon).", "HSE06 single point, 4 runs (162 atoms): 410 to 901 s each on 16 vCPUs (AMD EPYC, Intel Xeon)."]}